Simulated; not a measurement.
{"formula": "MgHf3Zr4N8", "space_group": "R-3m", "property": "electric field gradients and quadrupole couplings", "method": {"name": "r²SCAN", "program": "dft", "known_error": "In our tests on 74 crystals, 83 quadrupole couplings of various elements lay typically 10% from the measured ones, and within 25% four times in five, though small ones can be far off."}, "notes": ["The gradients are for atoms at rest. Vzz is the tensor's principal value of largest size. A coupling is the size of eQVzz/h, for the isotope's tabulated quadrupole moment Q (Stone, IAEA, INDC(NDS)-0833, 2021). A site's number counts its element's sites in the structure's order.", "Spin–orbit coupling is left out, which can move the gradients at and beside Hf. In our tests it moved some heavy elements' by next to nothing, and Bi's in Bi₂Se₃ by over half."], "caution": "Some of these results are doubtful; see the notes after them.", "structure": {"cell": {"a": 6.406, "c": 15.786}, "sites": [["Mg", "3a", 0, 0, 0], ["Hf", "9e", 0.5, 0, 0], ["Zr", "3b", 0, 0, 0.5], ["Zr", "9d", 0.5, 0, 0.5], ["N", "6c", 0, 0, 0.2534], ["N", "18h", 0.167, 0.833, 0.5865]], "relaxed_in": "r²SCAN", "starting_structure": "a calculated one from the Alexandria database"}, "values": {"sites": {"Mg": {"Vzz_1e21_V_per_m2": 0.05, "asymmetry": 0.0, "isotope": "25Mg", "quadrupole_coupling_size_MHz": 0.247, "highest_NQR_line_MHz": 0.074}, "Hf": {"Vzz_1e21_V_per_m2": 2.34, "asymmetry": 0.93, "isotope": "177Hf", "quadrupole_coupling_size_MHz": 191, "highest_NQR_line_MHz": 37.1}, "Zr1": {"Vzz_1e21_V_per_m2": -0.92, "asymmetry": 0.0, "isotope": "91Zr", "quadrupole_coupling_size_MHz": 3.9, "highest_NQR_line_MHz": 1.17}, "Zr2": {"Vzz_1e21_V_per_m2": -1.38, "asymmetry": 0.16, "isotope": "91Zr", "quadrupole_coupling_size_MHz": 5.87, "highest_NQR_line_MHz": 1.75}, "N1": {"Vzz_1e21_V_per_m2": 0.03}, "N2": {"Vzz_1e21_V_per_m2": 0.43, "asymmetry": 0.07, "Vzz_axis": "along its bonds to Mg and Zr", "isotope": "14N", "quadrupole_coupling_size_MHz": 0.212, "highest_NQR_line_MHz": 0.163}}}, "ground_state": {"method": "r²SCAN", "program": "dft", "energy_above_hull_meV_per_atom": 36, "magnetic_order": "none"}, "notes_on_the_results": {"notes": ["At N1, a coarser mesh of k-points changes the gradient by 18%.", "By Löwdin's projections, N1's p orbital along the axis of Vzz holds 1.42 electrons, and the two across it 1.42 each on average; N2's p orbital along the axis of Vzz holds 1.47 electrons, and the two across it 1.45 each on average. These counts move charge from anions to cations, so they compare only between sites with like neighbours, and to about 0.03 electron. In our tests an imbalance of under 0.2 electron followed the gradient poorly.", "At Mg, Hf, Zr1 and Zr2, a coarser mesh of k-points may change the gradient by up to a quarter, or by 0.04 × 10²¹ V/m² where it is small.", "At N1 the asymmetry comes out as 0.00, with Vzz along c, and 14N's coupling and highest NQR line as 0.016 and 0.012 MHz. Only Vzz is given as a value, and it shows only that the gradient is near zero, since in a metal so small a one may be mostly the k-mesh's noise.", "Where the asymmetry is near 1, Vzz's sign and axis say little."]}, "run_times": {"this_property": ["r²SCAN single point with electric field gradients, 2 runs (16 atoms): 11 s (8×8×8 k-mesh) and 15 s (1,024 k-points) on 16 vCPUs (Intel Xeon).", "r²SCAN single point (16 atoms, 11×11×11 k-mesh): 34 s on 16 vCPUs (Intel Xeon).", "Together these used 16 vCPU-minutes."]}}